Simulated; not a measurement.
{"formula": "Y2TiRh4P3", "space_group": "P-4m2", "property": "electric field gradients and quadrupole couplings", "method": {"name": "r²SCAN", "program": "dft", "known_error": "In our tests on 74 crystals, 83 quadrupole couplings of various elements lay typically 10% from the measured ones, and within 25% four times in five, though small ones can be far off."}, "notes": ["The gradients are for atoms at rest. Vzz is the tensor's principal value of largest size. A coupling is the size of eQVzz/h, for the isotope's tabulated quadrupole moment Q (Stone, IAEA, INDC(NDS)-0833, 2021). A site's number counts its element's sites in the structure's order."], "structure": {"cell": {"a": 3.943, "c": 10.462}, "sites": [["Y", "2g", 0, 0.5, 0.2685], ["Ti", "1a", 0, 0, 0], ["Rh", "1c", 0.5, 0.5, 0.5], ["Rh", "1d", 0, 0, 0.5], ["Rh", "2g", 0, 0.5, 0.8584], ["P", "1b", 0.5, 0.5, 0], ["P", "2g", 0, 0.5, 0.6363]], "relaxed_in": "r²SCAN", "starting_structure": "a calculated one from the Alexandria database"}, "values": {"sites": {"Y": {"Vzz_1e21_V_per_m2": -2.52, "asymmetry": 0.47}, "Ti": {"Vzz_1e21_V_per_m2": 0.77, "asymmetry": 0.0, "Vzz_axis": "along c", "isotope": "49Ti", "quadrupole_coupling_size_MHz": 4.59, "highest_NQR_line_MHz": 0.983}, "Rh1": {"Vzz_1e21_V_per_m2": -4.24, "asymmetry": 0.0}, "Rh2": {"Vzz_1e21_V_per_m2": -1.58, "asymmetry": 0.0}, "Rh3": {"Vzz_1e21_V_per_m2": 15.0, "asymmetry": 0.12}, "P1": {"Vzz_1e21_V_per_m2": 2.79, "asymmetry": 0.0}, "P2": {"Vzz_1e21_V_per_m2": -2.01, "asymmetry": 0.14}}}, "ground_state": {"method": "r²SCAN", "program": "dft", "energy_above_hull_meV_per_atom": 59, "magnetic_order": "none"}, "notes_on_the_results": {"notes": ["At Y, Rh1, Rh2, Rh3, P1 and P2, a coarser mesh of k-points may change the gradient by up to a quarter, or by 0.04 × 10²¹ V/m² where it is small."]}, "run_times": {"this_property": ["r²SCAN single point with electric field gradients (10 atoms, 2,420 k-points): 21 s on 16 vCPUs (AMD EPYC).", "r²SCAN single point with electric field gradients (10 atoms, 1,152 k-points): 55 s on 4 vCPUs (Intel Xeon).", "Together these used 9.3 vCPU-minutes."]}}